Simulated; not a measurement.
{"material": "amorphous SiO₂/largely crystalline HfO₂ with an oxide layer of 50% Cs and 50% Sc", "family": "dipole layers between amorphous silica and largely crystalline hafnia", "design": {"dopant": "Cs", "codopant": "Sc", "share": 50}, "added_cations_1e14_per_cm2": {"Cs": 3.63, "Sc": 3.63}, "method": "Learned potentials made this structure. NEP89 quenched the two films, and PET-MAD relaxed them, and then, with every mass set to 25 u, melted the middle of the stack at 5000 K, held it at 3200 K for 4.5 ps, cooled it to 1400 K in 9 ps and then to 100 K, and relaxed it. r²SCAN at 500 eV (PAW, Γ point, dipole correction) then relaxed it for up to 12 steps, towards 0.12 eV/Å. Atoms tagged 0 stayed where the potentials put them, and those tagged 2 moved as one body. The undoped stacks' and crystalline oxides' values were calculated beforehand in the DFT code, with the same PAW files. A threshold shift is the vacuum step of a blank, which is the same stack with a layer of HfO₂, less this stack's.", "check_against_measurements": "This method missed its check: for six elements, differences between mean shifts were 0.32 V off, where 0.25 was allowed and predicting no change gives 0.44. That supports a large change's direction, and not its size. The other quantities are unchecked. No measured shift was compared for Cs. Measured with Sc alone, in other stacks: −0.05 V for a whole film of its oxide, with fixed charge taken out (Adachi et al., ECS Transactions 11(4), 157, 2007).", "limits": "There is no silicon channel, gate metal or fixed charge, and the layer was put at the interface by hand. The potentials have no explicit long-range electrostatics. PET-MAD's energies favour large dipoles more than r²SCAN's do, so it probably exaggerates differences between layers. The slab's free faces can set its gap. The melt's height is fixed by an assumed volume for each oxide, which the added thickness mostly repeats.", "note": "This is one small glass. Its step scatters from glass to glass by 0.6 to 1.2 V, depending on the layer, so only the mean of many is a prediction. A state's shares are as the DFT code divides it among the atoms, and another division would give other shares.", "zero_of_the_shifts": "The blank only adds HfO₂ to HfO₂, which should shift nothing, yet its vacuum step lies 0.26 ± 0.05 V from that of the stack with no layer, for an unknown cause. So the zero of these shifts is unsure by about that much, and those from the blank were mostly more negative than the measured ones.", "threshold_shift_of_all_cells_V": {"mean": -1.004, "standard_error": 0.094, "cells": 127, "mean_from_the_stack_with_no_layer": -0.738}, "r2SCAN": {"vacuum_step_hafnia_less_silica_eV": -0.15, "slab_gap_eV": 3.84, "highest_filled_state_shares": {"Si": 0.0, "O": 0.95, "Hf": 0.05, "Cs": 0.0, "Sc": 0.0}, "lowest_empty_state_shares": {"Si": 0.28, "O": 0.63, "Hf": 0.0, "Cs": 0.04, "Sc": 0.05}, "threshold_shift_V": -1.691, "largest_force_left_eV_per_angstrom": 1.841, "dopants": {"Cs": {"effective_coordination_number": 6.95, "oxygen_bond_angstrom": 3.188, "share_of_its_oxygens_on_Si": 0.79, "share_of_its_oxygens_on_Hf": 0.33}, "Sc": {"effective_coordination_number": 4.63, "oxygen_bond_angstrom": 2.037, "share_of_its_oxygens_on_Si": 0.39, "share_of_its_oxygens_on_Hf": 0.61}}, "Si_O_Si_bridges": 42, "oxygens_on_one_Si": 12, "O_O_bonds": 0}, "structure_from_the_learned_potentials": {"cell_angstrom": [10.5, 10.5, 30.0], "elements": "Si O O O O Si Si O O O Si O Si O O Si Si O Si Si O O O O O O O Si O O Si O O O O O O O Si O Si Si O O Si O Si O O O O Si O O O O Si O O O Si O O Si O O Si O O Si Si Si O O O O Hf O O Hf Hf O O O O O Hf O O O O O Hf O O O Hf O O O O O O Hf O O Hf Hf Hf O O O O O Hf O O Hf Hf Hf O O Hf O O Hf O O O O Hf Hf O O Hf O Hf O Hf Hf O Hf Hf O O Cs Cs Cs Sc O Sc Sc O O O O O Cs O Sc", "tags": "1111101001001000110101010100110100111100100110101001001000011110010110111121112112111211121211222122111121221212211111122222212121221122221222221111111111111111", "positions_angstrom": [[8.133, 3.664, 12.861], [5.94, 6.611, 11.104], [3.647, 8.514, 11.438], [3.998, 1.224, 16.613], [8.445, 3.542, 11.224], [1.683, 9.349, 6.127], [9.085, 7.013, 9.805], [3.358, 4.165, 8.723], [4.925, 0.256, 5.885], [8.353, 8.257, 10.66], [9.61, 0.079, 6.312], [5.833, 0.377, 8.352], [4.951, 3.604, 13.048], [0.012, 7.313, 9.004], [5.95, 8.423, 5.555], [5.747, 9.278, 8.621], [7.468, 2.957, 10.003], [4.096, 4.147, 14.238], [7.364, 8.308, 6.399], [5.287, 5.23, 10.47], [2.105, 6.207, 7.97], [0.656, 6.097, 13.01], [8.967, 1.576, 6.133], [9.331, 0.372, 15.193], [4.511, 8.769, 7.676], [5.609, 9.213, 10.19], [7.072, 8.589, 7.983], [4.584, 9.181, 6.082], [8.573, 2.215, 13.486], [1.958, 10.231, 12.488], [1.116, 0.447, 8.432], [4.549, 4.379, 11.61], [8.209, 4.13, 6.824], [3.106, 8.949, 5.404], [8.599, 7.445, 13.111], [1.155, 7.94, 11.252], [6.666, 1.742, 10.64], [1.811, 10.406, 15.794], [8.014, 2.541, 7.056], [8.266, 6.064, 8.724], [7.905, 8.625, 12.254], [0.682, 6.831, 7.599], [0.907, 7.991, 6.52], [8.226, 10.092, 12.929], [2.895, 0.08, 16.987], [1.533, 2.036, 8.417], [8.113, 0.775, 14.15], [8.243, 2.182, 8.627], [1.696, 5.394, 10.57], [2.145, 10.183, 7.439], [6.48, 2.259, 6.648], [2.029, 9.311, 11.23], [10.131, 0.107, 7.869], [10.202, 5.732, 6.943], [6.581, 3.943, 13.156], [7.892, 6.78, 6.23], [8.597, 5.654, 7.174], [3.987, 2.076, 7.457], [8.492, 9.428, 5.992], [9.704, 6.084, 10.978], [0.737, 6.405, 11.419], [4.121, 6.145, 9.698], [6.392, 4.244, 9.715], [5.31, 1.259, 7.089], [0.48, 10.253, 5.433], [3.547, 1.89, 10.026], [3.064, 2.584, 8.655], [1.514, 10.163, 9.869], [3.732, 9.178, 17.132], [2.675, 5.5, 9.29], [5.214, 8.062, 11.3], [9.691, 6.391, 13.758], [9.688, 2.323, 18.653], [7.374, 2.448, 20.414], [2.008, 9.088, 22.782], [8.96, 10.451, 19.228], [7.214, 9.208, 19.325], [5.366, 2.62, 18.761], [9.006, 9.088, 22.781], [5.973, 1.182, 17.07], [1.989, 6.619, 20.454], [3.758, 8.762, 24.595], [3.79, 7.65, 20.647], [3.788, 2.482, 20.791], [0.421, 10.462, 20.794], [2.003, 1.116, 22.581], [0.371, 3.916, 19.341], [0.228, 5.176, 20.933], [3.774, 5.194, 20.908], [5.507, 3.837, 22.781], [2.049, 2.815, 18.942], [9.008, 3.84, 22.784], [3.823, 9.091, 19.194], [7.316, 10.172, 17.35], [3.756, 1.069, 24.535], [0.256, 6.321, 24.545], [3.758, 10.201, 23.064], [0.147, 7.626, 20.699], [7.257, 6.32, 24.54], [2.008, 3.84, 22.779], [8.872, 7.912, 18.896], [7.112, 10.443, 20.956], [3.73, 10.437, 20.859], [5.48, 1.368, 20.481], [0.26, 3.51, 24.594], [7.239, 7.674, 20.766], [5.507, 7.616, 24.171], [0.256, 10.203, 23.065], [5.539, 6.517, 20.432], [7.256, 3.51, 24.596], [0.363, 2.546, 20.876], [0.256, 8.764, 24.594], [9.005, 1.116, 22.584], [7.454, 2.527, 17.319], [7.173, 3.838, 18.974], [1.932, 5.306, 18.914], [5.45, 0.073, 18.918], [9.179, 1.436, 20.522], [8.914, 6.473, 20.431], [9.006, 7.616, 24.171], [9.008, 6.368, 22.587], [3.758, 6.32, 24.543], [5.506, 2.365, 24.17], [5.504, 1.115, 22.584], [0.256, 1.07, 24.537], [2.105, 1.371, 20.402], [7.255, 8.761, 24.595], [2.346, 0.226, 18.577], [5.505, 6.363, 22.587], [10.307, 9.61, 17.291], [9.007, 2.365, 24.17], [2.006, 7.617, 24.174], [8.98, 4.971, 18.91], [7.235, 5.131, 20.879], [0.257, 4.955, 23.072], [5.508, 9.087, 22.779], [3.758, 4.954, 23.069], [7.258, 1.069, 24.541], [0.114, 9.058, 19.252], [7.258, 4.952, 23.069], [2.006, 6.368, 22.59], [2.007, 2.365, 24.167], [7.258, 10.203, 23.067], [3.757, 3.511, 24.594], [4.724, 2.007, 12.704], [4.262, 9.905, 14.185], [1.504, 2.581, 12.597], [7.134, 6.918, 16.341], [3.748, 3.922, 19.344], [6.253, 8.601, 12.467], [9.01, 0.82, 17.323], [4.952, 1.069, 11.03], [1.938, 8.158, 19.022], [5.585, 7.985, 18.888], [5.604, 5.167, 18.839], [6.749, 0.899, 15.014], [10.122, 7.194, 15.1], [2.549, 5.827, 15.797], [8.977, 4.884, 13.645], [0.168, 9.35, 15.455]]}, "structure_after_r2SCAN": {"cell_angstrom": [10.5, 10.5, 30.0], "elements": "Si O O O O Si Si O O O Si O Si O O Si Si O Si Si O O O O O O O Si O O Si O O O O O O O Si O Si Si O O Si O Si O O O O Si O O O O Si O O O Si O O Si O O Si O O Si Si Si O O O O Hf O O Hf Hf O O O O O Hf O O O O O Hf O O O Hf O O O O O O Hf O O Hf Hf Hf O O O O O Hf O O Hf Hf Hf O O Hf O O Hf O O O O Hf Hf O O Hf O Hf O Hf Hf O Hf Hf O O Cs Cs Cs Sc O Sc Sc O O O O O Cs O Sc", "tags": "1111101001001000110101010100110100111100100110101001001000011110010110111121112112111211121211222122111121221212211111122222212121221122221222221111111111111111", "positions_angstrom": [[8.148, 3.156, 12.926], [6.061, 6.497, 10.96], [3.63, 8.14, 11.246], [4.116, -0.03, 16.761], [8.445, 3.119, 11.293], [1.683, 9.349, 6.127], [9.112, 6.938, 9.81], [3.358, 4.165, 8.723], [4.925, 0.256, 5.885], [8.372, 8.099, 10.714], [9.61, 0.079, 6.312], [5.833, 0.377, 8.352], [5.003, 3.642, 13.163], [0.012, 7.313, 9.004], [5.95, 8.423, 5.555], [5.747, 9.278, 8.621], [7.383, 2.739, 10.04], [4.378, 4.381, 14.394], [7.364, 8.308, 6.399], [5.344, 5.127, 10.441], [2.105, 6.207, 7.97], [0.617, 5.946, 13.013], [8.967, 1.576, 6.133], [9.478, -0.28, 15.28], [4.511, 8.769, 7.676], [5.603, 9.102, 10.174], [7.072, 8.589, 7.983], [4.584, 9.181, 6.082], [8.526, 1.706, 13.622], [2.839, 10.496, 11.874], [1.116, 0.447, 8.432], [4.673, 4.389, 11.693], [8.209, 4.13, 6.824], [3.106, 8.949, 5.404], [8.451, 6.927, 13.098], [1.136, 8.049, 11.492], [6.433, 1.62, 10.655], [2.023, 9.068, 15.795], [8.014, 2.541, 7.056], [8.266, 6.064, 8.724], [7.89, 8.246, 12.31], [0.682, 6.831, 7.599], [0.907, 7.991, 6.52], [8.384, 9.625, 13.012], [3.065, -1.259, 17.038], [1.533, 2.036, 8.417], [8.231, 0.2, 14.292], [8.243, 2.182, 8.627], [1.78, 5.508, 10.617], [2.145, 10.183, 7.439], [6.48, 2.259, 6.648], [2.251, 9.218, 11.035], [10.131, 0.107, 7.869], [10.202, 5.732, 6.943], [6.654, 3.634, 13.263], [7.892, 6.78, 6.23], [8.597, 5.654, 7.174], [3.987, 2.076, 7.457], [8.492, 9.428, 5.992], [9.794, 6.001, 10.934], [0.769, 6.452, 11.476], [4.186, 6.048, 9.658], [6.434, 4.113, 9.73], [5.31, 1.259, 7.089], [0.48, 10.253, 5.433], [3.457, 1.984, 10.073], [3.064, 2.584, 8.655], [1.468, 10.024, 9.792], [3.952, 7.871, 17.14], [2.675, 5.5, 9.29], [5.251, 7.893, 11.202], [9.604, 5.917, 13.731], [9.88, 1.045, 18.758], [7.568, 1.093, 20.481], [2.204, 7.694, 22.817], [9.102, 9.16, 19.282], [7.408, 7.87, 19.318], [5.566, 1.302, 18.837], [9.202, 7.694, 22.816], [6.121, -0.017, 17.207], [2.168, 5.286, 20.494], [3.954, 7.368, 24.63], [3.968, 6.31, 20.679], [3.982, 1.121, 20.839], [0.606, 9.113, 20.814], [2.199, -0.278, 22.616], [0.586, 2.587, 19.414], [0.443, 3.851, 20.984], [3.966, 3.84, 20.946], [5.703, 2.442, 22.816], [2.242, 1.454, 19.001], [9.204, 2.446, 22.819], [4.008, 7.751, 19.242], [7.45, 8.967, 17.333], [3.952, -0.325, 24.57], [0.452, 4.927, 24.581], [3.954, 8.807, 23.099], [0.336, 6.319, 20.709], [7.453, 4.926, 24.575], [2.204, 2.446, 22.814], [9.091, 6.618, 18.889], [7.271, 9.05, 20.991], [3.907, 9.07, 20.894], [5.686, 0.016, 20.548], [0.456, 2.116, 24.629], [7.442, 6.324, 20.751], [5.702, 6.222, 24.206], [0.452, 8.809, 23.1], [5.72, 5.178, 20.471], [7.452, 2.116, 24.631], [0.572, 1.207, 20.954], [0.452, 7.37, 24.629], [9.2, -0.278, 22.619], [7.664, 1.28, 17.456], [7.38, 2.571, 19.095], [2.129, 3.973, 18.959], [5.623, -1.253, 18.972], [9.386, 0.11, 20.599], [9.128, 5.166, 20.452], [9.202, 6.222, 24.207], [9.204, 4.973, 22.622], [3.954, 4.926, 24.578], [5.702, 0.97, 24.205], [5.7, -0.279, 22.62], [0.452, -0.324, 24.572], [2.299, 0.022, 20.464], [7.451, 7.367, 24.63], [2.484, -1.156, 18.61], [5.7, 4.969, 22.622], [10.46, 8.553, 17.329], [9.203, 0.971, 24.205], [2.202, 6.223, 24.21], [9.196, 3.65, 18.989], [7.427, 3.783, 20.921], [0.453, 3.561, 23.107], [5.704, 7.692, 22.814], [3.954, 3.56, 23.105], [7.454, -0.325, 24.577], [0.294, 7.767, 19.246], [7.453, 3.558, 23.104], [2.202, 4.973, 22.625], [2.203, 0.971, 24.202], [7.454, 8.809, 23.103], [3.953, 2.117, 24.63], [4.506, 2.113, 12.88], [4.288, 9.708, 14.062], [1.361, 2.644, 12.52], [6.383, 5.811, 15.982], [3.931, 2.578, 19.388], [6.233, 8.356, 12.452], [9.121, -0.296, 17.445], [4.633, 1.082, 11.244], [2.116, 6.804, 19.016], [5.75, 6.653, 18.918], [5.79, 3.844, 18.891], [6.841, 0.121, 15.11], [9.925, 6.549, 15.173], [2.373, 5.378, 16.178], [9.114, 4.344, 13.599], [0.15, 8.469, 15.485]]}, "run_times": ["melt and quench of 2 cells with the learned potential PET-MAD, 64 runs (160 atoms): 2,066 to 4,854 s each on 4 vCPUs (AMD EPYC, Intel Xeon).", "r²SCAN relaxation, 127 runs (160 atoms): 124 to 1,353 s each on 16 vCPUs (AMD EPYC, Intel Xeon).", "HSE06 single point, 4 runs (160 atoms): 469 to 1,361 s each on 16 vCPUs (AMD EPYC, Intel Xeon)."]}